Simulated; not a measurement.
{"formula": "CaFe2As2", "space_group": "I4/mmm", "property": "orbital make-up of the electronic states", "method": {"name": "r²SCAN, with Löwdin's projections of the states", "program": "our DFT code", "known_error": "In our tests on 61 crystals, our DFT code and VASP agreed within 0.05 eV on a centre and 1 point on a share nine times in ten, but another choice of orbitals often changes a share by 10 to 60% of itself, and typically moves a centre by 0.1 eV, or by 0.3 for an early metal's d and 0.7 for a metal's p."}, "notes": ["Our DFT code projects the states on free atoms' orbitals, made orthogonal by Löwdin's method, and our own script averages over energy, so counts and shares are approximate.", "A shell's centre is the mean energy of the middle 80% of its filled states, over all its element's atoms, and its marks are the means around their 10% and 90% points. Its count includes its share of the bonds, so a formally empty shell has one too.", "Energies are from the Fermi level, and states are counted down to −12 eV, or −17 for As 4s and As 4p. A shell may have gaps between its marks, so its centre is a mean and needn't be a level. Weight in a distant band can pull a mark far out, and the centre too.", "Densities of states are of both spins, and are converged to about 5%, except beside narrow peaks and in dips. Those at the Fermi level are averaged over about 0.1 eV, so beside a steep edge they take in its tail.", "The rest of the states lies in shells that aren't named, such as most elements' outer s, or in no orbital, as between the atoms. Most metals' empty p shells aren't projected on, so their neighbours' counts and shares take in part of that weight.", "The empty d shell of Ca is projected on for the shares, and not for the counts.", "The d shell of Ca is wide enough to take in part of the neighbours' states, so its weight at the Fermi level can be too high.", "The remaining notes are on the crystal's structure and ground state.", "r²SCAN puts the magnetic metals Cr, Fe and Co too low in energy beside many of their compounds, so one that has been made can seem unstable, most of all where that element is among its competing phases.", "In square sheets of Fe in tetrahedra, r²SCAN gives moments that are too large, and often a gap. Real crystals with such sheets are mostly metals, with smaller moments or, as in FeSe and LiFeAs, no magnetic order.", "r²SCAN can give a metal moments that are too large, or that the real one lacks, and can choose the wrong order."], "caution": "The crystal's structure or ground state is in some doubt; see the notes after the results.", "structure": {"cell": {"a": 3.896, "c": 12.244}, "sites": [["Ca", "2a", 0, 0, 0], ["Fe", "4d", 0, 0.5, 0.25], ["As", "4e", 0, 0, 0.3672]], "relaxed_in": "r²SCAN", "starting_structure": "a calculated one from the Materials Project"}, "values": {"filled_shells": {"Fe 3d": {"electrons_per_atom": 6.7, "centre_eV": -3.0, "lower_mark_eV": -4.9, "upper_mark_eV": -0.8}, "As 4s": {"electrons_per_atom": 1.7, "centre_eV": -11.71, "lower_mark_eV": -12.5, "upper_mark_eV": -7.3}, "As 4p": {"electrons_per_atom": 4.3, "centre_eV": -3.74, "lower_mark_eV": -5.7, "upper_mark_eV": -1.3}}, "states_at_the_fermi_level_per_eV_per_atom": 0.11, "mean_states_per_eV_per_atom_in_ranges_from_the_fermi_level": {"−1.5 to 0 eV": 0.62, "−0.3 to 0 eV": 0.1, "0 to 0.3 eV": 0.22, "0 to 1.5 eV": 0.8}, "shares_at_the_fermi_level_percent": {"Fe 3d": 60, "As 4p": 16, "Ca 3d": 11, "As 4s": 2, "the rest": 11}, "states_at_the_fermi_level_per_eV_per_atom_of_its_element": {"Ca 3d": 0.062, "Fe 3d": 0.16, "As 4s": 0.006, "As 4p": 0.044}}, "ground_state": {"method": "r²SCAN", "program": "our DFT code", "energy_above_hull_meV_per_atom": 7, "magnetic_order": "antiferromagnetic"}, "notes_on_the_results": {"notes": ["Within 1.5 eV of the Fermi level the density of states, per eV and atom and averaged over about 0.1 eV, is highest (1.56) at +1.20 eV. Within 1.5 eV of the Fermi level it is lowest (0.097) at −0.15 eV.", "The remaining notes are on the crystal's structure and ground state.", "In its magnetic order, a distortion strains the crystal by up to 2.1%, which is averaged out in the structure that is given."]}, "run_times": {"this_property": ["Our DFT code, r²SCAN single point with density of states, 2 runs (10 atoms, 7×7×7 k-mesh, 2,028-point k-mesh for the density of states, spin-polarised): 51 to 81 s each on 16 vCPUs.", "Of these, the runs added for the analysis of the shells used 14 vCPU-minutes.", "Of these, the runs added for the analysis of the Fermi level used 22 vCPU-minutes."]}}